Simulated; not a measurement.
{"formula": "Bi3IrO7", "space_group": "P-1", "property": "Mössbauer parameters", "of": {"nucleus": "193Ir"}, "method": {"name": "r²SCAN", "program": "dft", "known_error": "These runs use the DFT code's usual PAW data, as the ground state did."}, "notes": ["The hyperfine field rests on the calculated magnetic order, leaves out its orbital and dipolar parts, which can be as large, and isn't given as a value. It has hardly been tested at this nucleus, and may be several times off.", "Spin–orbit coupling is left out, which can move the gradients at and beside Bi and Ir. In our tests it moved some heavy elements' by next to nothing, and Bi's in Bi₂Se₃ by over half.", "The gradients are those of the magnetic state, whose order, uneven filling of the orbitals or slight distortion can give a site a gradient or an asymmetry that the structure's symmetry forbids.", "The gradient at Ir depends on how its open d shell is filled, which spin–orbit coupling, left out here, can change. In our tests on four salts of Fe with nearly degenerate d orbitals, the splittings were mostly 1.6 to 3 times too large.", "The remaining notes are on the crystal's structure and ground state.", "Without a U, r²SCAN can turn an insulating oxide or halide with moments into a metal.", "The magnetic orders were compared without spin–orbit coupling, which is strong on Ir, and can change which is lowest.", "r²SCAN can give a metal moments that are too large, or that the real one lacks, and can choose the wrong order."], "caution": "The crystal's structure or ground state is in some doubt; see the notes after the results.", "structure": {"cell": {"a": 6.477, "b": 7.038, "c": 7.475, "alpha": 74.51, "beta": 89.76, "gamma": 76.76}, "sites": [["Bi", "2i", 0.2409, 0.5589, 0.3595], ["Bi", "2i", 0.2655, 0.5009, 0.873], ["Bi", "2i", 0.4729, 0.0064, 0.2543], ["Ir", "1a", 0, 0, 0], ["Ir", "1b", 0, 0, 0.5], ["O", "2i", 0.0941, 0.923, 0.2691], ["O", "2i", 0.116, 0.7062, 0.6064], ["O", "2i", 0.1256, 0.7059, 0.0434], ["O", "2i", 0.2748, 0.0586, 0.9531], ["O", "2i", 0.2777, 0.0552, 0.5161], ["O", "2i", 0.4691, 0.3621, 0.175], ["O", "2i", 0.4762, 0.3376, 0.652]], "relaxed_in": "r²SCAN", "starting_structure": "a guess, made by putting other elements into another crystal's structure, and relaxing or resizing it with learned potentials"}, "values": {"sites": {"Ir1": {"isomer_shift_mm_per_s": -0.35, "quadrupole_splitting_mm_per_s": 1.86, "Vzz_1e21_V_per_m2": 11.0, "asymmetry": 0.8, "Vzz_axis": "at 25° to its shortest bond (to O)", "contact_hyperfine_field_T": null}, "Ir2": {"isomer_shift_mm_per_s": -0.38, "quadrupole_splitting_mm_per_s": 2.44, "Vzz_1e21_V_per_m2": 15.4, "asymmetry": 0.44, "Vzz_axis": "at 24° to its shortest bond (to O)", "contact_hyperfine_field_T": null}}, "mean_isomer_shift_mm_per_s": -0.37}, "ground_state": {"method": "r²SCAN", "program": "dft", "energy_above_hull_meV_per_atom": 0, "magnetic_order": "antiferromagnetic"}, "notes_on_the_results": {"notes": ["The parameters are for atoms at rest. Velocities are for the γ ray of 73 keV. The splitting has the sign of eQVzz, for the ground level's tabulated quadrupole moment Q of +751 mb (Stone, IAEA, INDC(NDS)-0833, 2021). A site's number counts its element's sites in the structure's order.", "At Ir1 the calculation gives a contact hyperfine field of size 44.2 T.", "At Ir2 the calculation gives a contact hyperfine field of size 45.5 T.", "By Löwdin's projections in the DFT code, Ir1's d orbitals hold 6.82 electrons, and dxy + dx²−y² − (dxz + dyz)/2 − dz² is +0.33, with z along the axis of Vzz; Ir2's d orbitals hold 6.82 electrons, and dxy + dx²−y² − (dxz + dyz)/2 − dz² is +0.36, with z along the axis of Vzz. These counts move charge from anions to cations, so they compare only between sites with like neighbours, and to about 0.03 electron. A positive imbalance makes Vzz more positive, but uneven p orbitals, which aren't counted, often outweigh it.", "The isomer shift is against Ir metal, from the density at the nucleus by a straight line that is fitted to the measured shifts of 7 sites. So few sites make the known error itself unsure, and five of them are complex ions, which we calculated in salts of our own choice.", "The remaining notes are on the crystal's structure and ground state.", "Learned potentials relaxed some other structures of this formula and put them higher, and DFT didn't calculate them, so one may still be lower.", "We don't give the band gap with spin–orbit coupling, which is in doubt."]}, "run_times": {"this_property": ["r²SCAN single point with electric field gradients (44 atoms, 168 k-points, spin-polarised): 11 min on 16 vCPUs (Intel Xeon).", "r²SCAN single point with electric field gradients on a coarser k-mesh as a check (44 atoms, 108 k-points, spin-polarised): 2.2 min on 16 vCPUs (Intel Xeon).", "r²SCAN single point (44 atoms, 144 k-points, spin-polarised): 5.0 min on 16 vCPUs (AMD EPYC).", "Together these used 4.7 vCPU-hours."]}}